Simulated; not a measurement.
{"material": "Cmc2₁ Si₂N₂O(100) on Fm-3m Ag(111)", "what": "A dielectric film's permittivity, and the inverse capacitance of its ideal interface, calculated in r²SCAN+rVV10", "check_against_measurements": "The interface capacitance from this method failed its check against measurements, so it is only an ideal, abrupt interface's and shouldn't be taken for a real device's. On six measured capacitors it did worse than guessing, being about 60 m²/F too low for two of amorphous Al₂O₃, for which sapphire stood in, and from 7 too low to 9 too high for the others. The permittivities were far better than guessing, but also missed the bars that were set beforehand: the static one through a few crystals with soft modes, and the electronic one narrowly.", "cell": {"method": "Both lattices are from r²SCAN+rVV10 in VASP, and the electrode is strained to fit the film. This is the pair's smallest fit, whose faces needn't be those that would grow. The learned potential PET-MAD, with D3's dispersion, relaxed 32 placings and chose the endings and how the two lie. r²SCAN+rVV10 in our DFT code then relaxed the stack to 0.01 eV/Å, within any symmetry that it nearly had, and with the electrode's last 3 Å held where that potential left it. The DFT runs have no spin. It wasn't searched for unstable modes, and nothing tests whether the two would react.", "film": {"bulk_lattice_lengths_A": [8.874, 5.489, 4.849], "atoms": 50, "thickness_between_outer_atoms_A": 22.2, "plane_at_the_interface_before_relaxing": "1 O"}, "electrode": {"bulk_lattice_lengths_A": [4.083, 4.083, 4.083], "atoms": 20, "thickness_between_outer_atoms_A": 10.2, "plane_at_the_interface_before_relaxing": "4 Ag", "strain_in_the_plane": "−3.0% and −4.9%"}, "shortest_distance_across": "2.25 Å, from the electrode's Ag to the film's O"}, "with_frozen_ions": {"method": "r²SCAN+rVV10, with electrons and then holes drawn in by a charged sheet over the film. The ions are frozen.", "program": "our DFT code", "no_value": "The gate changed the filling of the film's own levels by more than our limit, which is 2% of the added carriers, with both electrons and holes. That says nothing of a real stack's leakage, since this functional's gaps are too narrow and the levels may belong to the film's cut faces."}, "bulk_crystal": {"method": "The dielectric response of the film's bulk crystal in r²SCAN+rVV10, along the film's normal, at 0 K and in a fixed cell", "program": "our DFT code", "known_error": "Against measurements, the electronic value was 5% too high on average (41 crystals). The static one was a median of 5% off (43), but up to 60% too high where a mode is soft, and over three times too high in rutile.", "pressure_at_this_lattice_GPa": -0.4, "static_permittivity": 5.38, "electronic_permittivity": 3.03}, "structure": {"about": "As relaxed above. The first 50 atoms are the film's.", "cell_in_the_plane_A": [[4.849, 0.0], [0.0, 5.489]], "symbols": "O Si Si N N N N Si Si O O Si Si N N N N Si Si O O Si Si N N N N Si Si O O Si Si N N N N Si Si O O Si Si N N N N Si Si O Ag Ag Ag Ag Ag Ag Ag Ag Ag Ag Ag Ag Ag Ag Ag Ag Ag Ag Ag Ag", "positions_A": "0.39 1.59 39.41; 0.11 1.91 37.96; 2.45 3.53 37.43; 3.27 2.11 37.38; 0.81 3.49 37.38; 0.80 0.77 36.75; 3.26 4.88 36.90; 2.47 0.89 36.48; 0.08 4.75 36.47; 0.27 4.32 34.91; 2.79 1.16 34.91; 4.90 4.67 33.34; 2.48 0.84 33.34; 3.22 4.82 32.97; 0.80 0.70 32.99; 0.80 3.44 32.40; 3.22 2.08 32.40; 2.47 3.59 32.03; 4.90 1.93 32.04; 0.31 1.57 30.48; 2.74 3.93 30.47; 4.90 1.92 28.91; 2.47 3.58 28.90; 3.22 2.07 28.55; 0.80 3.44 28.56; 0.80 0.69 27.96; 3.22 4.81 27.96; 2.47 0.84 27.60; 4.90 4.67 27.61; 0.32 4.31 26.05; 2.74 1.19 26.03; 4.90 4.65 24.48; 2.48 0.83 24.47; 3.22 4.80 24.12; 0.80 0.68 24.12; 0.80 3.42 23.54; 3.22 2.05 23.51; 2.47 3.57 23.17; 4.90 1.91 23.17; 0.37 1.57 21.61; 2.69 3.95 21.61; 4.90 1.87 20.04; 2.47 3.54 20.05; 3.21 2.01 19.78; 0.80 3.38 19.62; 0.79 0.63 19.08; 3.22 4.77 19.10; 2.48 0.81 18.77; 4.89 4.61 18.65; 2.81 1.23 17.26; 1.25 1.30 6.00; 4.50 1.30 8.45; 0.49 2.68 10.89; 1.32 1.31 13.29; 4.60 1.29 15.74; 1.25 4.05 6.00; 4.50 4.05 8.45; 0.50 5.42 10.88; 1.32 4.04 13.32; 4.59 4.05 16.17; 3.68 2.68 6.00; 2.07 2.68 8.45; 2.92 4.05 10.89; 3.76 2.69 13.39; 2.12 2.71 15.69; 3.68 5.42 6.00; 2.07 5.42 8.45; 2.92 1.31 10.89; 3.76 5.42 13.33; 2.11 5.35 15.61"}, "run_times": ["structure search with the learned potential PET-MAD and D3 (70 atoms): 161 s on 16 vCPUs (AMD EPYC).", "r²SCAN+rVV10 relaxation of the stack in our DFT code (70 atoms): 184 s on 16 vCPUs (AMD EPYC).", "r²SCAN+rVV10 gating of the stack with frozen ions in our DFT code, 2 runs (70 atoms): 311 to 456 s each on 16 vCPUs (AMD EPYC).", "r²SCAN+rVV10 dielectric response of the bulk crystal in our DFT code (10 atoms): 39 s on 16 vCPUs (AMD EPYC)."]}